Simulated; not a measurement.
{"step": "Ti(NH3)CpCl2* → TiCpCl2* + NH3*", "abbreviations": {"Cp": "cyclopentadienyl, C5H5"}, "face": "TiN(100)", "about": "Part of a network of reactions for the thermal atomic layer deposition of TiN on itself. The slab was cut from the crystal at rev-vdW-DF2's lattice (a = 4.230 Å), and is 6.4 Å thick, with its lowest 50% of atoms held and N and Ti outermost. In rev-vdW-DF2 it had the lowest surface energy of 6 endings with the film's own formula, of 6 low-index faces that aren't polar, each in its smallest cell. In rev-vdW-DF2's tests of this slab with Cl, CO and an adatom, a finer k-mesh than the energies' moved an energy of adsorption by up to 0.03 eV (1.4%), a wider cell (where the site was the same) by 0.010 eV (0.5%), and more held layers by 0.12 eV (6.2%), where the percentages are of those energies' mean size. Its low work function can bring the program's warning of density in the vacuum, but 7.5 Å more vacuum moved the energies of NH₃, NH₂ and Br by under 0.001 eV (0.1% of their binding). Vibrations are taken on a rigid slab, so by the reduced mass the stretch of a bond to one of its N, other than H's, can be a quarter or more too low.", "method": "Plane-wave PAW DFT in our DFT code. rev-vdW-DF2 made the structures and vibrations, from starts that learned potentials proposed, and r²SCAN+rVV10, optB88-vdW and RPBE are single points on those structures. optB88-vdW is close kin to rev-vdW-DF2, so their agreement shows little, and RPBE has no dispersion, so it binds large fragments too weakly. A star marks what is adsorbed. Each fragment is alone in its cell on a clean face, where a film that grows is crowded and rough. Energies are electronic, with no zero-point energy unless they say so. The slab is Ti48N48, with its lowest 48 atoms held, in a cell of 1.07 nm² by 25 Å, with a dipole correction. Its k-mesh is 2×2 shifted for structures and 3×3 for energies, which are extrapolated from a Gaussian smearing of 0.2 eV. Each energy had a search for lower electronic states. rev-vdW-DF2's also tested for a magnet, and the other methods have spin only where it found one. Wavenumbers are with the slab held still, so by the reduced mass the stretch of a bond to one of its atoms is too low, by up to about half where that atom is much the lighter. Reactants and products are each at their lowest found, and apart, from runs that aren't among those timed here. Atoms count as bonded within 1.22 times the sum of their covalent radii plus 0.1 Å, and hollows of different stacking aren't told apart.", "search": "The learned potential PET-MAD began 18 scans and 40 guesses with the bonds half made, and refined the lowest, which it also tried at 24 other places. Another learned potential climbed from 32 copies of the lowest tops. DFT tried 2 of the lowest paths, and a lower one may exist. Moves between sites and conformers are taken to be faster than the step. One calculator jumped between all these structures, which is the likely cause of any warning on its trajectory's energy.", "known_errors": ["Against 15 barriers of small molecules on Ru, Rh, Ir and NiAl, derived from measurements (three are those of functionals that match molecular beams, one of them RPBE), the mean absolute error was 0.41 eV (46% of the mean size) in rev-vdW-DF2, 0.50 (55%) in r²SCAN+rVV10, 0.35 (39%) in optB88-vdW and 0.16 (18%) in RPBE. On average rev-vdW-DF2 put the 7 from the gas 0.56 eV (77%) too low, the 5 splittings on the surface 0.29 eV (31%) too low and the 3 recombinations 0.28 eV (22%) too high. In rev-vdW-DF2, 29 differences between them of over 0.2 eV (0.87 on average) were 58% off, and 86% had the right sign. So rev-vdW-DF2 missed our pass mark (0.2 eV and 25%, with differences under 50% off and 85% right in sign). RPBE met it. Trends between faces are barely tested. No measured case had a halogen, a precursor or a large ligand, or was on Mo or a silicide.", "In all 26 whole reactions that were checked against tabulated enthalpies (of metal halides, carbonyls and RuO₄), all four methods put the way from the gaseous precursor to the film too far uphill, by a mean 1.6 to 1.9 eV a molecule (47% to 57% of the mean size). Their spread doesn't show this error, and how it's shared among the steps is unknown.", "A random 162 steps were searched again on PET-MAD alone, about three times as hard and from another seed. In rev-vdW-DF2 its top was over 0.1 eV lower (about 14% of a typical barrier) in 24, and that much higher in 11. Only 10 of the lower ones were converged saddles that lead to the products, and those were at most 0.5 eV lower.", "As a test of the program alone, VASP made r²SCAN+rVV10 single points on the same structures for 1099 steps of smaller fragments without spin. Its barriers differed from our DFT code's by a mean 0.004 eV (0.6% of their mean size), and by at most 0.03."], "outcome": "The top is a saddle that was converged on DFT's forces, with a negative curvature along its mode. DFT relaxations from its two sides gave the structures before and after it. Those could stop at 0.05 eV/Å, so either may be a shelf and no true minimum.", "top_above_the_reactants_eV": {"rev-vdW-DF2": 0.05, "r²SCAN+rVV10": 0.04, "optB88-vdW": 0.05, "RPBE": 0.06, "range": "0.02 eV, of values near zero (0.01 eV without RPBE)"}, "reaction_energy_eV": {"rev-vdW-DF2": -0.92, "r²SCAN+rVV10": -0.94, "optB88-vdW": -0.89, "RPBE": -0.98, "range": "0.09 eV, 10% of their mean size (0.05 eV without RPBE)", "signs": "agree"}, "rates": {"about": "By transition-state theory, at kT/h over the highest in free energy of the top and the two sides, with no tunnelling, diffusion or count of equivalent paths. Where two fragments meet, a constant is per site, and is to be multiplied by both coverages. The adsorbate's atoms vibrate harmonically on a rigid slab, with imaginary modes and those under 50 cm⁻¹ raised to that, which understates the entropy of what is loosely bound.", "°C": [200, 300, 400], "forward": {"rev-vdW-DF2_zero_point_change_to_the_top_eV": -0.02, "rev-vdW-DF2_prefactor_over_the_top_at_300_°C_per_s": "6.6e+12", "log10_rate_constant_per_s": {"rev-vdW-DF2": [12.5, 12.6, 12.6], "r²SCAN+rVV10": [12.5, 12.6, 12.7], "optB88-vdW": [12.5, 12.6, 12.6], "RPBE": [12.4, 12.5, 12.5], "range": [0.1, 0.1, 0.2], "range_without_RPBE": [0.0, 0.0, 0.1]}}, "backward": {"rev-vdW-DF2_zero_point_change_to_the_top_eV": 0.0, "rev-vdW-DF2_prefactor_over_the_top_at_300_°C_per_s": "3.3e+12", "log10_rate_constant_per_s": {"rev-vdW-DF2": [2.3, 4.1, 5.3], "r²SCAN+rVV10": [2.0, 3.9, 5.2], "optB88-vdW": [2.5, 4.3, 5.5], "RPBE": [1.5, 3.4, 4.8], "range": [1.0, 0.9, 0.7], "range_without_RPBE": [0.5, 0.4, 0.3]}}}, "in_rev-vdW-DF2": {"apart": {"Ti(NH3)CpCl2*": "Ti to 1 N and 4 Ti; Cl to 1 Ti (×2)", "TiCpCl2*": "Ti to 1 N and 4 Ti; Cl to 1 Ti (×2)", "NH3*": "N to 1 Ti"}, "along_the_path": {"before": {"eV_against_the_top_on_the_structures_mesh": -0.05, "parting_Ti1–N14_Å": 2.31, "bonded": "Ti to 1 N and 4 Ti; Cl to 1 Ti (×2)"}, "top": {"eV_against_the_top_on_the_structures_mesh": 0.0, "parting_Ti1–N14_Å": 2.44, "bonded": "Ti to 1 N and 4 Ti; Cl to 1 Ti (×2)"}, "after": {"eV_against_the_top_on_the_structures_mesh": -0.36, "parting_Ti1–N14_Å": 3.35, "bonded": "Ti to 1 N and 3 Ti; Cl to 1 Ti (×2); N to 1 Ti"}}, "at_the_top": {"bonds_to_the_slab_Å": {"Ti1–N(s)": [2.14], "Ti1–Ti(s)": [2.98, 3.15, 3.15, 3.35], "Cl12–Ti(s)": [2.5], "Cl13–Ti(s)": [2.5]}, "own_bonds_Å": {"Ti1–C2": 2.46, "Ti1–C4": 2.45, "C2–C4": 1.41, "Ti1–C6": 2.4, "C4–C6": 1.42, "Ti1–C8": 2.38, "C6–C8": 1.42, "Ti1–C10": 2.41, "C2–C10": 1.42, "C8–C10": 1.42, "Ti1–Cl12": 2.52, "Ti1–Cl13": 2.52, "Ti1–N14": 2.44}, "bader_charge_e": -0.32, "bader_charges_e": {"Ti1": 1.56, "C2": -0.12, "C4": -0.13, "C6": -0.13, "C8": -0.26, "C10": -0.12, "Cl12": -0.69, "Cl13": -0.69, "N14": -1.1}, "work_function_eV": {"clean": 3.17, "with_it": 3.13}, "d_band_centre_of_the_bonded_atoms_when_clean_eV": 0.79, "largest_move_of_a_slab_atom_Å": 0.15, "wavenumbers_cm-1": "56i 31i 58 65 80 90 106 147 176 179 188 205 227 237 247 251 273 292 316 547 565 584 590 787 800 813 829 839 886 905 997 1015 1051 1055 1128 1195 1244 1359 1368 1414 1433 1586 1587 3040 3129 3142 3156 3160 3208 3364 3443", "structure_Å": "Ti1 0.00 0.00 2.24; C2 -0.50 -1.10 4.38; H3 -1.24 -0.66 5.04; C4 0.88 -0.81 4.37; H5 1.40 -0.12 5.04; C6 1.48 -1.55 3.32; H7 2.53 -1.54 3.04; C8 0.46 -2.30 2.67; H9 0.62 -3.10 1.95; C10 -0.77 -2.01 3.33; H11 -1.74 -2.41 3.05; Cl12 -2.51 0.16 2.42; Cl13 2.25 1.12 2.42; N14 -0.47 2.35 2.71; H15 -1.29 2.24 3.32; H16 -0.67 3.18 2.14; H17 0.35 2.59 3.28; Ti(s) -0.47 2.33 -0.12; Ti(s) 2.08 0.67 -0.03; Ti(s) -2.18 -0.19 -0.03; Ti(s) 0.37 -1.88 -0.04; N(s) -0.05 0.24 0.12"}}, "run_times": ["a search for a fragment's poses with the learned potential PET-MAD (113 atoms): 664 s on 16 vCPUs (AMD EPYC).", "a search for a step's saddles with the learned potential PET-MAD (113 atoms): 1,963 s on 16 vCPUs (AMD EPYC).", "rev-vdW-DF2 search for a saddle and its ends in our DFT code, with the learned potential PET-MAD choosing the steps (113 atoms): 5,768 s on 16 vCPUs (Intel Xeon).", "rev-vdW-DF2 relaxation of a slab in our DFT code (96 atoms): 72 s on 16 vCPUs (Intel Xeon).", "rev-vdW-DF2 single point on a slab in our DFT code, with a search for lower electronic states, 2 runs (96 atoms): 53 to 339 s each on 16 vCPUs (AMD EPYC, Intel Xeon).", "r²SCAN+rVV10 single point on a slab in our DFT code, with a search for lower electronic states, 2 runs (96 to 113 atoms): 141 to 196 s each on 16 vCPUs (AMD EPYC, Intel Xeon).", "optB88-vdW single point on a slab in our DFT code, with a search for lower electronic states, 2 runs (96 to 113 atoms): 53 to 90 s each on 16 vCPUs (AMD EPYC).", "RPBE single point on a slab in our DFT code, with a search for lower electronic states, 2 runs (96 to 113 atoms): 51 to 125 s each on 16 vCPUs (AMD EPYC, Intel Xeon).", "searches for saddles and their ends with a learned potential, and not DFT (113 atoms): 31 s on one shared H100.", "rev-vdW-DF2 single point on a slab in our DFT code, with a search for lower electronic states (113 atoms): 333 s on 32 vCPUs (AMD EPYC).", "rev-vdW-DF2 force constants of an adsorbate by finite differences in our DFT code, 3 runs (113 atoms): 1,011 to 3,031 s each on 16 vCPUs (AMD EPYC, Intel Xeon)."]}